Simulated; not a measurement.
{"formula": "Cs4PdP2Se8", "space_group": "P2_1/c", "property": "orbital make-up of the electronic states", "method": {"name": "r²SCAN+rVV10, with Löwdin's projections of the states", "program": "our DFT code", "known_error": "In our tests on 61 crystals, our DFT code and VASP agreed within 0.05 eV on a centre and 1 point on a share nine times in ten, but another choice of orbitals often changes a share by 10 to 60% of itself, and typically moves a centre by 0.1 eV, or by 0.3 for an early metal's d and 0.7 for a metal's p."}, "notes": ["Our DFT code projects the states on free atoms' orbitals, made orthogonal by Löwdin's method, and our own script averages over energy, so counts and shares are approximate.", "A shell's centre is the mean energy of the middle 80% of its filled states, over all its element's atoms, and its marks are the means around their 10% and 90% points. Its count includes its share of the bonds, so a formally empty shell has one too.", "Energies are from the valence-band top, and states are counted down to −12 eV, or −17 for Cs 5p, P 3p and Se 4p. A shell may have gaps between its marks, so its centre is a mean and needn't be a level. Weight in a distant band can pull a mark far out, and the centre too.", "The shares of the highest filled and the lowest empty state are means over any states that are degenerate with them. Those within 0.3 eV can differ, since a flatter band nearby can outweigh that state.", "The rest of the states lies in shells that aren't named, such as most elements' outer s, or in no orbital, as between the atoms. Most metals' empty p shells aren't projected on, so their neighbours' counts and shares take in part of that weight.", "The empty d shell of Cs isn't projected on, so the other atoms' shares take in part of that weight.", "These states are calculated without spin–orbit coupling, which would split Cs 5p and Se 4p.", "The remaining notes are on the crystal's structure and ground state.", "The gap in r²SCAN+rVV10 is typically 20 to 30% too narrow, by our tests."], "structure": {"cell": {"a": 7.481, "b": 13.326, "c": 10.002, "beta": 91.68}, "sites": [["Cs", "4e", 0.2326, 0.1588, 0.5343], ["Cs", "4e", 0.317, 0.6327, 0.3186], ["Pd", "2a", 0, 0, 0], ["P", "4e", 0.265, 0.5807, 0.7436], ["Se", "4e", 0.0254, 0.6511, 0.64], ["Se", "4e", 0.1897, 0.0767, 0.1782], ["Se", "4e", 0.2616, 0.6067, 0.9566], ["Se", "4e", 0.4849, 0.1269, 0.8419]], "relaxed_in": "r²SCAN+rVV10", "starting_structure": "a calculated one from the Materials Project"}, "values": {"filled_shells": {"Cs 5p": {"electrons_per_atom": 6.0, "centre_eV": -8.02, "lower_mark_eV": -8.2, "upper_mark_eV": -7.8}, "Pd 4d": {"electrons_per_atom": 9.0, "centre_eV": -2.35, "lower_mark_eV": -4.4, "upper_mark_eV": -0.8}, "P 3p": {"electrons_per_atom": 2.9, "centre_eV": null, "lower_mark_eV": null, "upper_mark_eV": -3.7}, "Se 4p": {"electrons_per_atom": 4.6, "centre_eV": -2.05, "lower_mark_eV": -5.5, "upper_mark_eV": -0.4}}, "shares_within_0.3_eV_of_the_valence_band_top_percent": {"Se 4p": 82, "Pd 4d": 15, "the rest": 3}, "shares_within_0.3_eV_of_the_conduction_band_bottom_percent": {"Se 4p": 57, "Pd 4d": 29, "P 3p": 2, "the rest": 12}, "shares_of_the_highest_filled_state_percent": {"Se 4p": 83, "Pd 4d": 14, "the rest": 2}, "shares_of_the_lowest_empty_state_percent": {"Se 4p": 55, "Pd 4d": 30, "P 3p": 3, "the rest": 12}}, "ground_state": {"method": "r²SCAN+rVV10", "program": "our DFT code", "energy_above_hull_meV_per_atom": 0, "magnetic_order": "none"}, "notes_on_the_results": {"notes": ["Part of P 3p lies far down, among the s bands, which pull its lower mark down to −12.9 eV, and can pull its centre too, which comes out at −6.57 eV, so neither is given as a value.", "The highest energy at which Cs 5p holds most of the states is −7.69 eV, and the next band begins 2.45 eV above that."]}, "run_times": {"this_property": ["Our DFT code, r²SCAN+rVV10 single point with density of states (30 atoms, 36 k-points, 240-point k-mesh for the density of states): 3.2 min on 16 vCPUs (AMD EPYC)."]}}